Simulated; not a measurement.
{"material": "amorphous SiO₂/largely crystalline HfO₂ with an oxide layer of Mo, at 3.6×10¹⁴ cations/cm²", "family": "thinner and thicker dipole layers between amorphous silica and largely crystalline hafnia", "design": {"dopant": "Mo", "codopant": null, "share": 50, "cations": 4}, "added_cations_1e14_per_cm2": {"Mo": 3.63}, "method": "Learned potentials made this structure. NEP89 quenched the two films, and PET-MAD relaxed them, and then, with every mass set to 25 u, melted the middle of the stack at 5000 K, held it at 3200 K for 4.5 ps, cooled it to 1400 K in 9 ps and then to 100 K, and relaxed it. r²SCAN at 500 eV (PAW, Γ point, dipole correction) then relaxed it for up to 12 steps, towards 0.12 eV/Å. Atoms tagged 0 stayed where the potentials put them, and those tagged 2 moved as one body. The undoped stacks' and crystalline oxides' values were calculated beforehand in the DFT code, with the same PAW files. A threshold shift is the vacuum step of a blank, which is the same stack with a layer of HfO₂, less this stack's. The blank's layer has as many cations as this one. What HSE06 adds to the blank is taken from a blank with eight. No cell was tested for whether bonds still join the silica to the hafnia.", "check_against_measurements": "At this dose the method failed its check. With La, Al and Y, mean shifts from the blank were 0.165 V off, where predicting no shift gives 0.166, though the three came out in the measured order. From the stack with no layer, which wasn't the check's zero, they were 0.05 V off. The measured values were interpolated or scaled from other doses, and the other elements and quantities are unchecked at this one. No measured shift was compared for Mo.", "limits": "There is no silicon channel, gate metal or fixed charge, and the layer was put at the interface by hand. The potentials have no explicit long-range electrostatics. PET-MAD's energies favour large dipoles more than r²SCAN's do, so it probably exaggerates differences between layers. The slab's free faces can set its gap. The melt's height is fixed by an assumed volume for each oxide, which the added thickness mostly repeats.", "note": "This is one small glass. Its step scatters from glass to glass by 0.6 to 1.2 V, depending on the layer, so only the mean of many is a prediction. A state's shares are as the DFT code divides it among the atoms, and another division would give other shares.", "zero_of_the_shifts": "The blank only adds HfO₂ to HfO₂, which should shift nothing, yet its vacuum step lies 0.21 ± 0.05 V from that of the stack with no layer, for an unknown cause. So the zero of these shifts is unsure by about that much, and those from the blank were mostly more negative than the measured ones. This layer's mean shift is negative from the blank and positive from the stack with no layer, so the calculation doesn't show which way it moves a threshold.", "r2SCAN": {"vacuum_step_hafnia_less_silica_eV": -1.839, "slab_gap_eV": 3.125, "highest_filled_state_shares": {"O": 0.95, "Si": 0.0, "Hf": 0.04, "Mo": 0.0}, "lowest_empty_state_shares": {"O": 0.37, "Si": 0.0, "Hf": 0.08, "Mo": 0.55}, "threshold_shift_V": 0.021, "largest_force_left_eV_per_angstrom": 1.261, "dopants": {"Mo": {"effective_coordination_number": 3.95, "oxygen_bond_angstrom": 1.775, "share_of_its_oxygens_on_Si": 0.0, "share_of_its_oxygens_on_Hf": 0.76}}, "Si_O_Si_bridges": 47, "oxygens_on_one_Si": 2, "O_O_bonds": 0}, "structure_from_the_learned_potentials": {"cell_angstrom": [10.5, 10.5, 29.0], "elements": "O O O Si O O Si Si O O O O O O Si O O Si Si O O O Si O O Si Si Si Si O O O Si Si O O O O O O O O O Si O Si O O O O O O Si Si Si O Si O Si O Si O O Si O Si Si O O O O O O O Hf Hf O O O Hf O O O Hf O Hf Hf O O O O Hf O Hf O O Hf O Hf O Hf O O Hf O Hf O O O O O O Hf O O O O Hf Hf Hf O O O O O Hf O Hf O O O Hf Hf Hf O O Hf O Hf O O O O O O O O O Mo O O Mo O O O O Mo O O Mo", "tags": "0101010001001100011110011111000000101000011100110011001110000000111100112121111221111222211111112111122221221222211122112221111212112112212211211111111111111111", "positions_angstrom": [[1.491, 1.993, 8.898], [2.272, 4.028, 10.569], [9.067, 2.102, 5.392], [4.865, 9.09, 11.741], [9.126, 8.83, 7.55], [2.683, 6.004, 12.181], [10.117, 4.784, 8.274], [3.852, 3.66, 6.561], [1.049, 8.034, 7.617], [4.996, 8.438, 10.267], [8.272, 7.332, 5.55], [5.706, 0.946, 8.119], [7.507, 2.143, 9.798], [0.182, 10.187, 8.971], [5.2, 6.271, 7.176], [8.322, 10.027, 5.355], [3.523, 3.583, 8.121], [0.735, 0.897, 9.838], [2.002, 4.554, 12.087], [0.403, 4.525, 12.299], [8.932, 8.966, 11.79], [2.605, 4.09, 5.649], [10.39, 8.672, 8.553], [1.868, 0.222, 10.784], [9.123, 6.302, 11.738], [8.514, 2.081, 11.077], [7.631, 9.89, 11.516], [9.596, 4.784, 11.405], [1.323, 4.971, 6.024], [8.034, 4.657, 5.746], [4.728, 7.453, 6.17], [4.507, 6.543, 8.623], [7.152, 0.854, 8.87], [3.943, 8.838, 6.466], [2.538, 7.643, 10.126], [4.949, 4.838, 6.472], [10.03, 4.714, 9.849], [9.481, 3.463, 7.57], [6.614, 1.457, 5.674], [8.233, 0.871, 7.651], [0.058, 4.29, 5.284], [7.33, 10.084, 9.9], [2.551, 1.494, 12.834], [3.878, 7.879, 9.258], [1.112, 4.947, 7.652], [1.286, 8.006, 6.004], [10.026, 1.636, 10.635], [3.7, 2.029, 10.304], [4.82, 10.1, 6.039], [6.773, 6.34, 7.437], [2.479, 3.941, 13.534], [10.089, 7.725, 9.798], [9.26, 3.594, 5.953], [5.319, 1.043, 6.529], [2.741, 2.964, 9.405], [3.598, 8.342, 12.476], [3.152, 1.002, 11.442], [9.29, 6.03, 7.635], [9.034, 8.709, 5.925], [0.013, 8.662, 5.276], [8.076, 6.075, 6.553], [2.578, 8.879, 5.616], [1.52, 6.485, 5.527], [8.101, 0.973, 6.028], [6.399, 9.136, 12.282], [2.388, 7.515, 11.74], [9.867, 7.72, 11.398], [0.837, 7.851, 12.095], [3.565, 8.89, 8.045], [4.25, 2.17, 6.133], [4.458, 0.12, 11.66], [8.557, 3.579, 11.714], [7.004, 5.381, 23.018], [4.871, 5.739, 15.312], [4.292, 5.618, 23.117], [5.813, 8.916, 19.079], [8.086, 0.028, 15.384], [5.147, 3.538, 19.665], [5.062, 6.623, 18.192], [4.409, 1.716, 23.157], [8.316, 0.267, 23.159], [1.114, 10.26, 19.628], [2.351, 0.905, 15.889], [4.026, 0.263, 16.74], [3.295, 1.468, 18.246], [7.074, 7.309, 22.331], [1.51, 3.574, 21.548], [5.37, 7.331, 23.55], [0.09, 3.499, 23.137], [1.596, 3.552, 16.025], [3.573, 8.908, 15.665], [9.352, 4.059, 19.106], [3.385, 4.679, 17.467], [9.939, 0.773, 19.154], [8.599, 1.202, 20.689], [7.332, 6.51, 16.32], [9.666, 9.089, 22.953], [0.548, 7.398, 19.971], [4.01, 5.215, 19.388], [6.322, 4.138, 17.351], [6.378, 2.316, 18.613], [8.132, 8.067, 23.724], [8.419, 6.192, 21.186], [9.282, 5.118, 22.711], [5.799, 1.965, 21.724], [2.207, 2.989, 17.905], [2.823, 2.125, 22.075], [5.002, 5.406, 21.302], [8.358, 2.45, 17.898], [2.438, 5.031, 22.554], [3.087, 0.008, 23.317], [8.591, 9.022, 21.242], [6.494, 3.887, 21.569], [9.806, 0.449, 17.104], [3.325, 9.454, 20.951], [2.343, 4.025, 19.742], [10.365, 6.778, 23.197], [4.282, 8.945, 22.787], [3.042, 4.826, 15.346], [1.698, 2.093, 14.499], [4.739, 3.666, 23.632], [5.6, 0.026, 23.277], [8.127, 3.306, 22.616], [9.33, 8.111, 16.167], [6.343, 0.319, 19.596], [9.024, 7.427, 19.586], [7.634, 3.729, 19.981], [9.493, 1.81, 22.494], [7.042, 7.479, 19.524], [0.314, 0.361, 23.104], [2.968, 6.822, 20.146], [8.828, 1.823, 15.843], [6.936, 0.126, 21.651], [2.243, 8.551, 19.284], [7.232, 2.675, 15.005], [2.985, 7.359, 23.013], [1.796, 0.229, 21.584], [5.688, 1.379, 17.077], [1.402, 6.836, 21.805], [5.907, 8.78, 21.384], [0.483, 1.826, 20.983], [10.376, 4.706, 20.907], [0.944, 8.805, 21.92], [3.959, 9.248, 18.273], [7.953, 0.901, 12.068], [9.054, 9.347, 18.69], [6.779, 9.094, 17.305], [5.043, 0.449, 14.77], [1.936, 8.274, 15.658], [10.244, 2.057, 14.563], [1.464, 8.353, 17.414], [5.916, 5.755, 16.787], [9.261, 5.801, 18.389], [4.176, 3.04, 15.288], [0.287, 2.648, 18.519], [1.985, 6.527, 15.142], [5.538, 2.13, 14.513], [5.449, 2.487, 12.872], [0.966, 9.212, 14.642], [8.516, 9.435, 16.789]]}, "structure_after_r2SCAN": {"cell_angstrom": [10.5, 10.5, 29.0], "elements": "O O O Si O O Si Si O O O O O O Si O O Si Si O O O Si O O Si Si Si Si O O O Si Si O O O O O O O O O Si O Si O O O O O O Si Si Si O Si O Si O Si O O Si O Si Si O O O O O O O Hf Hf O O O Hf O O O Hf O Hf Hf O O O O Hf O Hf O O Hf O Hf O Hf O O Hf O Hf O O O O O O Hf O O O O Hf Hf Hf O O O O O Hf O Hf O O O Hf Hf Hf O O Hf O Hf O O O O O O O O O Mo O O Mo O O O O Mo O O Mo", "tags": "0101010001001100011110011111000000101000011100110011001110000000111100112121111221111222211111112111122221221222211122112221111212112112212211211111111111111111", "positions_angstrom": [[1.491, 1.993, 8.898], [2.316, 4.013, 10.56], [9.067, 2.102, 5.392], [4.916, 9.092, 11.719], [9.126, 8.83, 7.55], [2.755, 6.057, 12.076], [10.117, 4.784, 8.274], [3.852, 3.66, 6.561], [1.049, 8.034, 7.617], [5.033, 8.384, 10.277], [8.272, 7.332, 5.55], [5.706, 0.946, 8.119], [7.51, 2.153, 9.785], [0.24, 10.162, 9.023], [5.2, 6.271, 7.176], [8.322, 10.027, 5.355], [3.523, 3.583, 8.121], [0.756, 0.906, 9.866], [2.088, 4.596, 12.057], [0.495, 4.56, 12.299], [8.966, 8.996, 11.79], [2.605, 4.09, 5.649], [10.39, 8.672, 8.553], [1.874, 0.342, 10.903], [9.181, 6.316, 11.774], [8.525, 2.1, 11.052], [7.657, 9.903, 11.517], [9.672, 4.806, 11.417], [1.323, 4.971, 6.024], [8.034, 4.657, 5.746], [4.728, 7.453, 6.17], [4.507, 6.543, 8.623], [7.152, 0.854, 8.87], [3.943, 8.838, 6.466], [2.541, 7.747, 10.124], [4.949, 4.838, 6.472], [10.083, 4.737, 9.854], [9.481, 3.463, 7.57], [6.614, 1.457, 5.674], [8.233, 0.871, 7.651], [0.058, 4.29, 5.284], [7.343, 10.09, 9.905], [2.908, 1.595, 12.877], [3.896, 7.886, 9.254], [1.112, 4.947, 7.652], [1.286, 8.006, 6.004], [10.022, 1.628, 10.624], [3.755, 2.025, 10.233], [4.82, 10.1, 6.039], [6.773, 6.34, 7.437], [2.683, 4.047, 13.481], [10.1, 7.726, 9.808], [9.26, 3.594, 5.953], [5.319, 1.043, 6.529], [2.751, 2.956, 9.387], [3.613, 8.412, 12.487], [3.257, 1.047, 11.42], [9.29, 6.03, 7.635], [9.034, 8.709, 5.925], [0.013, 8.662, 5.276], [8.076, 6.075, 6.553], [2.578, 8.879, 5.616], [1.52, 6.485, 5.527], [8.101, 0.973, 6.028], [6.436, 9.134, 12.289], [2.403, 7.579, 11.728], [9.894, 7.74, 11.408], [0.863, 7.901, 12.12], [3.565, 8.89, 8.045], [4.25, 2.17, 6.133], [4.543, 0.119, 11.553], [8.633, 3.593, 11.685], [8.011, 5.557, 22.747], [5.405, 6.142, 15.054], [5.299, 5.794, 22.847], [6.791, 9.064, 18.846], [8.963, 0.026, 15.024], [6.162, 3.811, 19.489], [5.959, 6.827, 17.939], [5.416, 1.891, 22.886], [9.323, 0.442, 22.889], [2.205, 10.458, 19.319], [3.288, 1.426, 16.178], [5.178, 0.577, 16.48], [5.014, 2.054, 17.925], [8.081, 7.484, 22.06], [2.517, 3.75, 21.277], [6.377, 7.507, 23.28], [1.097, 3.674, 22.866], [2.289, 3.81, 15.931], [4.445, 9.291, 15.391], [10.284, 4.145, 18.712], [4.137, 4.915, 17.186], [10.92, 0.812, 18.91], [9.629, 1.34, 20.405], [8.055, 6.534, 15.901], [10.673, 9.265, 22.682], [1.575, 7.587, 19.69], [4.951, 5.372, 19.125], [6.827, 4.276, 16.963], [7.153, 2.537, 18.299], [9.14, 8.242, 23.453], [9.426, 6.367, 20.916], [10.289, 5.294, 22.44], [6.806, 2.141, 21.453], [3.212, 3.065, 17.599], [3.83, 2.301, 21.804], [6.009, 5.581, 21.032], [9.095, 3.011, 17.4], [3.445, 5.207, 22.284], [4.094, 0.183, 23.046], [9.598, 9.198, 20.971], [7.501, 4.063, 21.298], [10.28, 0.774, 16.948], [4.352, 9.618, 20.663], [3.37, 4.08, 19.461], [11.372, 6.954, 22.926], [5.288, 9.121, 22.516], [3.579, 5.145, 15.11], [2.168, 2.205, 14.58], [5.746, 3.842, 23.361], [6.607, 0.202, 23.006], [9.134, 3.481, 22.345], [10.275, 8.25, 15.862], [7.322, 0.495, 19.306], [10.045, 7.522, 19.277], [8.634, 3.798, 19.71], [10.5, 1.986, 22.223], [8.053, 7.65, 19.263], [1.321, 0.536, 22.834], [3.972, 6.993, 19.896], [9.106, 1.996, 15.609], [7.943, 0.301, 21.38], [3.28, 8.727, 19.008], [7.792, 2.945, 14.348], [3.992, 7.534, 22.742], [2.802, 0.405, 21.313], [7.072, 1.41, 16.598], [2.409, 7.012, 21.535], [6.914, 8.955, 21.113], [1.508, 1.978, 20.746], [11.391, 4.878, 20.634], [1.951, 8.981, 21.649], [4.958, 9.556, 17.971], [7.949, 0.929, 12.066], [10.157, 9.395, 18.364], [7.712, 9.16, 17.06], [5.602, 0.909, 14.415], [2.787, 8.724, 15.372], [10.748, 2.284, 14.6], [2.463, 8.611, 17.142], [6.577, 5.939, 16.419], [10.269, 5.938, 18.099], [4.908, 3.544, 14.826], [1.244, 2.684, 18.281], [2.679, 6.966, 14.859], [6.08, 2.551, 13.895], [5.812, 2.826, 12.254], [1.81, 9.898, 14.617], [9.406, 9.554, 16.481]]}, "run_times": ["melt and quench of 2 cells with the learned potential PET-MAD, 64 runs (160 atoms): 2,015 to 5,347 s each on 4 vCPUs (AMD EPYC, Intel Xeon).", "r²SCAN relaxation, 128 runs (160 atoms): 120 to 696 s each on 16 vCPUs (AMD EPYC, Intel Xeon).", "HSE06 single point, 4 runs (160 atoms): 704 to 788 s each on 16 vCPUs (AMD EPYC, Intel Xeon)."]}